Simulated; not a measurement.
{"formula": "Cs2CrO4", "space_group": "Pnma", "property": "relaxed structure and formation energy", "method": {"name": "r²SCAN", "program": "dft", "known_error": "On oxides and halides in our tests, it missed measured formation enthalpies by 0.07 eV per atom and volumes by 1% on average. Its competing phases and elements may have used one too. Put on one zero, their energies agreed within 0.13 meV per atom in nine of ten, but about one magnetic run in fifty ended in another state."}, "notes": ["The hull is built from a list of measured and predicted phases of these elements, in the same method. Most of those were relaxed by a learned potential and then loosely by DFT, which in a few left the potential's cell as it was.", "In our tests the cohesive energies of 22 transition metals missed by 0.4 eV per atom on average, and a compound carries its elements' errors in proportion.", "A label such as Cs1 counts that element's sites, in the structure's order.", "The formation energy is relative to bcc Cs, antiferromagnetic bcc Cr and O₂ molecules.", "In a chromate or an alkali metal's vanadate, the gap in r²SCAN can be too wide, as four were by 15 to 23% in our tests."], "values": {"formation_energy_eV_per_atom": -2.168, "energy_above_hull_meV_per_atom": 0, "cohesive_energy_eV_per_atom": 4.48, "band_gap_eV": 3.49, "gap_is_direct": false, "least_direct_gap_eV": 3.51, "density_g_per_cm3": 4.25, "volume_Å3_per_atom": 21.31, "magnetic_order": "none", "dimensions_of_bonding": 3, "is_polar": false, "nearest_neighbours_Å": {"Cr–O": 1.64, "Cs–O": 3.0}, "neighbours": {"Cs1": "9 O at 3.00 to 3.38 Å", "Cs2": "11 O at 3.15 to 3.77 Å and 4 Cr (1 at 3.66, 1 at 3.75 and 2 at 3.77 Å) [2 more O at 4.46 Å]", "Cr": "4 O (3 at 1.64 and 1 at 1.65 Å) [CrO₄ tetrahedron]", "O1": "1 Cr at 1.65 Å and 5 Cs (4 at 3.00 to 3.19 and 1 at 3.60 Å)", "O2": "1 Cr at 1.64 Å and 5 Cs at 3.15 to 3.77 Å", "O3": "1 Cr at 1.64 Å and 5 Cs at 3.09 to 3.46 Å"}, "lowest_mixture_of_other_formulas": [{"formula": "Cs3CrO4", "space_group": "Pnma", "share_of_atoms": 0.49, "formation_energy_eV_per_atom": -2.017, "structure_is_by_analogy": true}, {"formula": "Cs2Cr2O7", "space_group": "C2/c", "share_of_atoms": 0.449, "formation_energy_eV_per_atom": -2.046, "structure_is_by_analogy": true}, {"formula": "CsO2", "space_group": "C2/c", "share_of_atoms": 0.061, "formation_energy_eV_per_atom": -0.957, "structure_is_from": "our own calculations"}], "energy_above_that_mixture_meV_per_atom": -203}, "measured": ["Measured at an unlisted temperature: a = 8.363 Å, b = 6.226 Å and c = 11.135 Å (Miller, Zeitschrift für Kristallographie, 1938; COD 1010443). Cells that old were often given in kX units, and so may be 0.2% too short. The relaxed volume is 2.9% larger. In the measured cell, the relaxed fractional coordinates put every atom within 0.27 Å of its measured place.", "The measured quadrupole coupling of its Cr atoms is 1.23 MHz, for ⁵³Cr, at 295 K, by nuclear magnetic resonance (quoted by Bastow et al., Physical Review Materials, 2023).", "The measured quadrupole coupling of its Cs atoms is 0.38 MHz, for ¹³³Cs, the larger of two sites' couplings, by nuclear magnetic resonance, on a single crystal (quoted by Bräuniger, Molecules, 2024).", "Measured: density 4.237 g/cm³.", "Measured: density 4.237 g/cm³ (orthorhombic, 298 K).", "Measured: formation enthalpy -341.57 kcal/mol (298 K).", "Measured: volume 20.71 Å³/atom (diffraction)."], "structure": {"cell": {"a": 8.452, "b": 6.295, "c": 11.216}, "sites": [["Cs", "4c", 0.0153, 0.25, 0.1949], ["Cs", "4c", 0.3315, 0.25, 0.9101], ["Cr", "4c", 0.2647, 0.25, 0.5799], ["O", "4c", 0.208, 0.25, 0.4393], ["O", "4c", 0.4583, 0.25, 0.5876], ["O", "8d", 0.1948, 0.0361, 0.6455]], "relaxed_in": "r²SCAN", "before_relaxation": {"source": "a measured one from the Crystallography Open Database", "space_group": "Pnma", "cell": {"a": 8.363, "b": 6.226, "c": 11.135}, "sites": [["Cs", "4c", 0.019, 0.25, 0.2], ["Cs", "4c", 0.322, 0.25, 0.917], ["Cr", "4c", 0.242, 0.25, 0.583], ["O", "4c", 0.178, 0.25, 0.447], ["O", "4c", 0.433, 0.25, 0.583], ["O", "8d", 0.178, 0.039, 0.65]]}}, "notes_on_the_results": {"notes": ["DFT reaches this structure both by itself and after a learned potential has taken the relaxation's first steps. No distortion of lower symmetry was looked for, except any that an order of spins or orbitals brings, so the crystal may be unstable against one.", "Another structure of this formula, one built by analogy with a form of Na₂CrO₄, in space group Cmcm, lies 37 meV per atom above the crystal.", "The relaxed crystal is itself among the listed phases, one from the Materials Project, and the Materials Project or the COD lists a sample in its space group.", "No moments survive from a start with parallel spins.", "The band gap is indirect, from a point near k = (0, 0.3, 0) to Γ. At their nearest, the two edges' k-points lie 0.30 Å⁻¹ apart. The least direct gap lies at Γ. Here k is in the reciprocal axes of the conventional cell."]}, "run_times": {"relaxation_and_ground_state": ["The learned potential PET-OMat, first guess at the structure, which DFT may not use (28 atoms): 9 s on 4 vCPUs (AMD EPYC).", "r²SCAN single point, 2 runs (28 atoms, spin-polarised): 78 s (18 k-points) and 80 s (16 k-points) on 4 vCPUs (AMD EPYC).", "r²SCAN single point (28 atoms, 72 k-points): 6 s on 16 vCPUs (AMD EPYC).", "r²SCAN relaxation, 2 runs (28 atoms, 5 steps): 7 s (12 k-points) and 8 s (18 k-points) on 16 vCPUs (AMD EPYC).", "r²SCAN single point with band energies, 2 runs (28 atoms, 16 k-points): 13 s (bands at 55 k-points) and 19 s (bands at 26 k-points) on 16 vCPUs.", "Together these used 25 vCPU-minutes."]}}